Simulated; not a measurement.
{"property": "core-level binding energies and their shifts (XPS)", "surface": "hydroxylated monoclinic ZrO₂(-111), with 4.5 bridging OH per nm²", "species": "Cl2 (chlorine), adsorbed whole. 1 of its Cl is bonded to 1 Zr of the surface; 1 of its Cl is bonded to 1 O and 1 Zr of the surface. It accepts 1 hydrogen bond. Within the slab 1 Zr–O bond opened.", "structure_from": "r²SCAN+rVV10 in our DFT code relaxed it, after a search with a learned potential. It's the lowest structure found in which the adsorbate stays whole, but the search also met a lower product of a reaction. In that functional it lies at -0.93 eV from the clean slab and the free adsorbate.", "series": ["Core levels after adsorption of the halogens on hydroxylated monoclinic ZrO₂(-111), with 4.5 bridging OH per nm², changing the halogen", "Core levels after adsorption of chlorinating gases on hydroxylated monoclinic ZrO₂(-111), with 4.5 bridging OH per nm², changing the gas", "Core levels after adsorption of Cl2 on hydroxylated crystalline oxides, changing the oxide", "Core levels after adsorption of Cl2 on monoclinic ZrO₂(-111), changing how the surface is ended"], "slab": "The slab was cut from the bulk crystal, with 3 trilayers, of which the lowest is held. Water was split on it, at places that were sought with the learned potential PET-MAD and ranked in r²SCAN+rVV10. Its back has the same ending, which is held too. Here its cell has 12 H, 78 O, 36 Zr and 2 Cl in all, on 1.33 nm², which makes 0.75 of the added species per nm². Every OH bridges two Zr, whereas half of those on the like face of HfO₂ are terminal, so the two differ in their sites as well as their cation.", "definition": "A binding energy is the energy that takes one electron out of that atom's core shell, with the other electrons relaxed and the nuclei held, as in the main line of an X-ray photoelectron spectrum (XPS). It counts from the clean face's vacuum level, with the substrate's own lines held where they are on the clean face, as spectra are aligned in practice. A measured spectrum counts from the sample's Fermi level, and so lies several eV lower, so it's the distances between the lines here, the substrate's included, that compare with one. A shift is this line less the other, so that a positive one is a higher binding energy. Its initial-state part is the change in the depth of the shell's Kohn–Sham level without a hole, and its final-state part is the rest, which is negative where the hole is better screened. Satellites, multiplets and vibrations are left out.", "method": "Plane-wave PAW DFT in VASP 6.6.1, in r²SCAN, HSE06 and PBEsol, all on that one structure, with a cutoff of 450 eV, real-space projectors, Gaussian smearing of 0.05 eV, the Γ point, and the Coulomb kernel cut off across the vacuum. The PAW files are H, O, Zr_sv and Cl_GW. Each energy is the difference of two self-consistent total energies, with and without the hole (ΔSCF). The hole is spherical and has no spin, and the rest of the core is frozen. The runs have no spin. The electron leaves the slab. Our own classical correction turns the thin slab, with a hole in every cell, into a thick solid with one hole. It treats the hole as a charge in a layered dielectric (after Komsa and Pasquarello, Phys. Rev. Lett. 110, 095505, 2013), whose permittivity is the slab's own answer to a field in r²SCAN. With a hole the bands' fillings are held, with few or no empty bands, so VASP's warnings of too few bands and of their order are expected. The energy is minimised until a step gains under 3 meV, or for at most 16 steps (twice, if those still gain over 30), in PBEsol from the ground state's orbitals, and then in each other functional from the last one's. That aims at the state which grows out of the ground state, though where the hole pulls an empty level down, electrons can drift into it. Charges are Bader's, from critic2, and count the hole's own. They're only a rough guide to a shift, since a hole makes its atom's basin swell, and the border between two atoms of one element moves easily. So a species' gain of Bader electrons overstates what the hole draws from the slab, most of all where its atom is bonded to the surface. A bond here is a distance within about 0.4 Å of the sum of two covalent radii.", "scale": "The calculation gives only differences, so each functional is made to match one measured line of each element, which no shift depends on: Cl 2p3/2 at 207.39 eV in HCl gas (as given by Beach, 1985); Zr 3d5/2 at 178.8 eV from the Fermi level in zirconium (as given by the X-Ray Data Booklet), with HSE06 made to match r²SCAN on ZrCl4 gas instead; O 1s at 539.9 eV in H2O gas (as given by Ozaki et al., 2016). ", "known_errors": "Our lab check was on OH, water and small molecules on oxides, half of them on TiO₂. r²SCAN missed 14 measured shifts between two lines of one element in one sample by 0.30 eV on average, or 11% of their mean size (HSE06 by 0.31 eV and PBEsol by 0.29 eV), and by 1.1 at most, and had the right sign in 14 of the 14 of 0.2 eV or more. It missed 4 distances between lines of unlike elements by 0.34 eV on average, or 0.16% (HSE06 by 0.26 eV and PBEsol by 0.53 eV), and by 0.5 at most. That met our own marks. It had no case like this one, with such a species on this sort of substrate, so these values' errors may be larger. A transition metal's own line in a compound is less sure: r²SCAN missed 6 measured shifts of Ti, Cr, Fe and Co between gases by 0.45 eV on average, or 18% (HSE06 by 0.30 eV). The scale of Zr is set in a metallic crystal, and carries over to other materials less well. On such scales r²SCAN's binding energies of gases were off from measurements by -0.1 to +0.1 eV for Sn, -1.2 to -0.3 eV for Ti, -1.1 to -0.3 eV for Cr, +0.3 to +0.4 eV for Fe and +0.2 to +0.9 eV for Co (at most 0.3%), and no other element was tested. A distance between such a line and another element's has that error too, and shifts between like compounds should be surer. On the molecules by which we chose the PAW files, r²SCAN's shifts differed on average from those of all-electron PySCF, whose whole core relaxes, by 0.09 eV for Cl (3%; 7 molecules; 0.03 eV in the final-state part alone), 0.05 eV for Zr (2%; 4 molecules; 0.05 eV in the final-state part alone) and 0.03 eV for O (2%; 8 molecules; 0.05 eV in the final-state part alone). In tests on a few insulators and semiconductors, a line moved by 0.03 eV on average and 0.16 at most with the holes twice as far apart, at the same coverage (21 holes, in PBEsol); by 0.03 eV on average and 0.10 at most with a thicker slab (9 holes, in PBEsol); by 0.01 eV on average and 0.08 at most with a finer k-mesh (15 holes, in PBEsol); by 0.03 eV on average and 0.13 at most with a cutoff of 600 eV and exact projectors (9 holes, in r²SCAN). Between our thin slabs of one compound, the distance of the substrate's own lines from each other varies by up to about 0.4 eV (0.7 in SrTiO₃). No shift of a surface species from a free molecule was checked against measurements, and such a one also has the error of the face's vacuum level. The lines are for this coverage, and include the field of the species in the other cells. In three PBEsol tests outside metals, a quarter of the coverage moved a line by 0.14 to 0.37 eV, or 14 to 27% of the species' change to the vacuum level. A line also depends on its structure: bonds 0.02 Å shorter moved one molecule's Hf 4f by 0.22 eV.", "substrate": {"about": "Its own lines are of a hole on one atom near the clean slab's middle, which is only 5 Å under its outermost atoms, moved by their initial-state shifts to the mean of that element's atoms there.", "binding_energy_eV": {"Zr 3d5/2": {"r²SCAN": 186.1, "HSE06": 186.12, "PBEsol": 185.78}, "O 1s": {"r²SCAN": 534.66, "HSE06": 534.63, "PBEsol": 534.83}}, "standard_deviation_of_those_atoms'_levels_in_r²SCAN_eV": {"Zr": 0.05, "O": 0.22}, "electronic_permittivity_in_the_slab's_middle_in_r²SCAN": 4.9, "change_of_the_vacuum_level_from_the_clean_face's_in_r²SCAN_eV": 0.27}, "lines": [{"line": "Cl 2p3/2", "atom": "Cl1", "which_is": "Cl in Cl2, bonded to Cl, and to O and Zr of the surface", "atoms_like_it_with_itself": 1, "bond_lengths_ang": {"Cl": [2.34], "surface O": [1.97], "surface Zr": [3.06]}, "height_over_the_clean_face's_outermost_heavy_atom_ang": 0.9, "doubt": "Its energy was slow to settle, probably as electrons drifted into a level that the hole pulls down. So every functional's value may include some or all of that transfer, and a measured line may be split, or lie higher. ", "binding_energy_eV": {"r²SCAN": 205.09, "HSE06": 205.47, "PBEsol": 205.08}, "shifts": [{"from": "free Cl2's Cl bonded to Cl", "eV": {"r²SCAN": -2.83, "HSE06": -2.42, "PBEsol": -2.83}, "initial-state_part_in_r²SCAN_eV": -0.16, "final-state_part_in_r²SCAN_eV": -2.67}], "in_r²SCAN": {"bader_charge_without_and_with_the_hole_e": [0.03, 0.34], "species'_gain_of_bader_electrons_with_the_hole": 0.51, "correction_for_the_hole's_images_already_included_eV": 2.4}}, {"line": "Cl 2p3/2", "atom": "Cl2", "which_is": "Cl in Cl2, bonded to Cl, and to Zr of the surface", "atoms_like_it_with_itself": 1, "bond_lengths_ang": {"Cl": [2.34], "surface Zr": [2.9]}, "hydrogen_bonds": ["accepted from O, 2.39 Å from the H"], "height_over_the_clean_face's_outermost_heavy_atom_ang": 1.1, "doubt": "Its energy was slow to settle, probably as electrons drifted into a level that the hole pulls down. So every functional's value may include some or all of that transfer, and a measured line may be split, or lie higher. ", "binding_energy_eV": {"r²SCAN": 203.39, "HSE06": 203.35, "PBEsol": 203.49}, "shifts": [{"from": "free Cl2's Cl bonded to Cl", "eV": {"r²SCAN": -4.53, "HSE06": -4.54, "PBEsol": -4.42}, "initial-state_part_in_r²SCAN_eV": -1.93, "final-state_part_in_r²SCAN_eV": -2.6}], "in_r²SCAN": {"bader_charge_without_and_with_the_hole_e": [-0.42, 0.11], "species'_gain_of_bader_electrons_with_the_hole": 0.39, "correction_for_the_hole's_images_already_included_eV": 2.52}}, {"line": "Zr 3d5/2", "atom": "Zr3", "which_is": "surface Zr bonded to 6 O, and to Cl of the species", "atoms_like_it_with_itself": 2, "bond_lengths_ang": {"O": [2.03, 2.04, 2.09, 2.1, 2.24, 2.33], "species Cl": [2.9]}, "height_over_the_clean_face's_outermost_heavy_atom_ang": -1.6, "binding_energy_eV": {"r²SCAN": 185.88, "HSE06": 185.88, "PBEsol": 185.58}, "shifts": [{"from": "the substrate's own line", "eV": {"r²SCAN": -0.23, "HSE06": -0.24, "PBEsol": -0.21}, "initial-state_part_in_r²SCAN_eV": -0.31, "final-state_part_in_r²SCAN_eV": 0.08}], "in_r²SCAN": {"bader_charge_without_and_with_the_hole_e": [2.63, 2.68], "range_of_the_like_atoms'_initial-state_shifts_from_this_one_eV": [0.0, 0.32], "correction_for_the_hole's_images_already_included_eV": 2.2}}, {"line": "O 1s", "atom": "O4", "which_is": "surface O bonded to H and Zr, and to Cl of the species", "atoms_like_it_with_itself": 1, "bond_lengths_ang": {"H": [0.97], "Zr": [2.28], "species Cl": [1.97]}, "height_over_the_clean_face's_outermost_heavy_atom_ang": 0.9, "doubt": "Its energy was slow to settle, probably as electrons drifted into a level that the hole pulls down. So every functional's value may include some or all of that transfer, and a measured line may be split, or lie higher. ", "binding_energy_eV": {"r²SCAN": 536.58, "HSE06": 536.52, "PBEsol": 536.63}, "shifts": [{"from": "the substrate's own line", "eV": {"r²SCAN": 1.92, "HSE06": 1.89, "PBEsol": 1.8}, "initial-state_part_in_r²SCAN_eV": 1.66, "final-state_part_in_r²SCAN_eV": 0.26}], "in_r²SCAN": {"bader_charge_without_and_with_the_hole_e": [-1.01, -0.75], "correction_for_the_hole's_images_already_included_eV": 2.5}}], "agreement_of_the_functionals": {"shifts_whose_sign_they_agree_on": 4, "shifts_whose_sign_they_disagree_on": 0, "their_mean_span": "0.17 eV, or 7% of the shifts' mean size"}, "clean_face's_top_atoms'_binding_energies_in_r²SCAN_eV": ["O bonded to H and 2 Zr, 0.0 Å deep: 535.68", "O bonded to H and 2 Zr, 0.3 Å deep: 536.22", "Zr bonded to 7 O, 1.2 Å deep: 186.55", "O bonded to 3 Zr, 1.2 Å deep: 534.07", "Zr bonded to 6 O, 1.7 Å deep: 185.88", "O bonded to 4 Zr, 2.6 Å deep: 534.58", "Zr bonded to 7 O, 2.0 Å deep: 186.24", "O bonded to 3 Zr, 1.8 Å deep: 534.34", "O bonded to 3 Zr, 2.8 Å deep: 534.17"], "structure": {"about": "In Å, with z along the outward normal. The atoms with lines are numbered, and the rest of the species and the slab's nearest atoms follow.", "cell_ang": [[11.97, 0.0, 0.0], [-4.981, 11.115, 0.0], [0.0, 0.0, 22.0]], "atoms": ["Cl1 0.00 0.00 0.00", "Cl2 -2.33 0.12 0.19", "Zr3 -3.36 -0.05 -2.50", "O4 1.97 0.06 -0.06", "H 2.07 0.91 0.39", "O -3.42 -0.43 -4.49", "O -3.78 1.93 -2.23", "O -1.37 0.55 -2.76", "O -4.62 -1.59 -1.84", "O -2.12 -1.89 -2.22", "Zr 2.74 0.29 -2.19", "O -5.53 0.42 -3.25", "H -1.59 2.24 -0.63", "H -7.79 -1.28 -0.49", "O 1.69 -1.74 -2.01", "O 1.67 2.15 -1.84", "O -7.53 -0.72 -1.23", "Zr -0.26 -1.28 -2.77", "O -1.32 2.96 -1.22", "Zr -5.18 0.54 -5.35", "Zr -6.42 -1.55 -2.92", "Zr -3.67 -3.50 -2.18", "Zr -5.83 2.48 -2.63", "O -7.79 1.88 -2.17", "O 1.02 0.34 -3.49"]}, "run_times": ["the ground state of a slab in VASP, in PBEsol and then r²SCAN and then HSE06, with its answer to a field (128 atoms): 3,011 s on 16 vCPUs (AMD EPYC).", "a core hole of a slab in VASP, in PBEsol and then r²SCAN and then HSE06, 4 runs (128 atoms): 1,823 to 4,883 s each on 16 vCPUs (AMD EPYC, Intel Xeon)."]}